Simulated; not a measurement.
{"formula": "Tl2U3SbO12", "space_group": "C2/m", "property": "effective masses", "method": {"name": "r²SCAN+U without spin–orbit coupling or phonons, as the bare bands' conductivity masses, averaged over each edge's carriers at 300 K", "program": "The DFT code and BoltzTraP2 26.3.1"}, "notes": ["A carrier's mass is the harmonic mean over directions.", "The distance to the next band is the least at one k-point, among the states within 0.1 eV of the edge.", "A density-of-states mass is that of one band with both spins which would hold as many carriers.", "The moments are held in their order, which a real crystal may have lost at 300 K. Another order, even of nearly the same energy, can halve or double a heavy mass.", "Values are capped at 50 mₑ. A heavier mass is only rough, and the interpolation's noise can make it far too light.", "These masses can depend strongly on the U, and with the same U two codes differed by a quarter in one of our tests. Real carriers in such a crystal may hop as small polarons, which are left out.", "In reality an actinide's 5f bands are much changed by spin–orbit coupling and by correlation, which are left out, so the figures for any edge that is made of them are only a rough guide.", "Coordinates of k are in the reciprocal axes of the conventional cell.", "The remaining notes are on the crystal's structure and ground state.", "The ground state's moments on uranium are the spins alone, without the orbital moments that spin–orbit coupling brings. The real moments on uranium, and their order, may be quite different, or they may vanish.", "In our tests on UO₂, CeO₂ and CeF₃, the gap in r²SCAN+U was about 1 to 3 eV too narrow (against the measured gaps in Chen and Kaltsoyannis, J. Phys. Chem. C 126, 11426, 2022; Lukens et al., Chemical Science, 2023; and Itoh et al., Journal of Luminescence, 2009).", "With spin–orbit coupling a gap in r²SCAN+U is usually too narrow, so it needn't be nearer the real one than the gap without.", "r²SCAN+U can choose the wrong magnetic order, or give one to a crystal that really has none.", "With a U, an order of the f orbitals can distort a crystal far more than it really does."], "caution": "Some of these results are doubtful; see the notes after them.", "values": {"electron_mass_mₑ": 31, "electron_masses_by_direction_mₑ": {"along b": 14, "at 6° from c": 46, "at 6° from the normal to the bc plane": "over 50"}, "electron_density_of_states_mass_mₑ": 15, "effective_density_of_conduction_states_at_300_K_per_cm3": 1.5e+21, "conduction_bottom_at": "zone-boundary point k = (0, 0, 0.5)", "distance_to_the_next_conduction_band_of_its_spin_eV": 0.0, "distance_to_the_conduction_bottom_of_the_other_spin_eV": 0.01, "hole_mass_mₑ": "over 50", "hole_masses_by_direction_mₑ": {"along a": "over 50", "along b": "over 50", "normal to the ab plane": "over 50"}, "hole_density_of_states_mass_mₑ": 19, "effective_density_of_valence_states_at_300_K_per_cm3": 2e+21, "valence_top_at": "zone-boundary point k = (0, 0, 0.5)", "distance_to_the_next_valence_band_of_its_spin_eV": 0.87, "distance_to_the_valence_top_of_the_other_spin_eV": 0.89}, "structure": {"cell": {"a": 13.171, "b": 7.969, "c": 7.702, "beta": 123.42}, "sites": [["Tl", "4i", 0.3084, 0, 0.9672], ["U", "2a", 0, 0, 0], ["U", "4f", 0.25, 0.25, 0.5], ["Sb", "2c", 0, 0, 0.5], ["O", "4i", 0.0613, 0, 0.7993], ["O", "4i", 0.3119, 0, 0.569], ["O", "8j", 0.1234, 0.1741, 0.5633], ["O", "8j", 0.1319, 0.1929, 0.1905]], "relaxed_in": "r²SCAN+U (U = 1 eV on uranium)", "starting_structure": "a calculated one from the Alexandria database"}, "ground_state": {"method": "r²SCAN+U", "program": "dft", "energy_above_hull_meV_per_atom": 36, "magnetic_order": "ferromagnetic", "kind_of_order_is_decided_in_this_method": false}, "notes_on_the_results": {"notes": ["Electrons, whose edge lies at the zone-boundary point k = (0, 0, 0.5): 13.6 mₑ along b, 46.5 at 6° from c and 350 at 6° from the normal to the bc plane, with a harmonic mean of 30.7. Their density-of-states mass, that of one band with both spins which would hold as many carriers as all their valleys do, is 15.5 mₑ. At the edge's own wavevector, the next band of its spin lies 0.11 eV higher. Among the states within 0.1 eV of the edge, that vertical distance falls to zero. The other spin's edge lies about 0.01 eV higher.", "Holes, whose edge lies at the zone-boundary point k = (0, 0, 0.5): 340 mₑ along a, 450 along b and 6500 normal to the ab plane, with a harmonic mean of 570. Their density-of-states mass, that of one band with both spins which would hold as many carriers as all their valleys do, is 18.5 mₑ. At the edge's own wavevector, the next band of its spin lies 0.98 eV lower. Among the states within 0.1 eV of the edge, that vertical distance falls to about 0.87 eV. The other spin's edge lies about 0.89 eV lower.", "The gap of these bands, 1.49 eV, is well under HSE06's, 2.91, so their edges may be other states than the real ones, or have other shapes.", "The remaining notes are on the crystal's structure and ground state.", "The crystal's relaxation moved far from the starting structure.", "The crystal's relaxation began in space group R-3m with 18 atoms in the primitive cell, and didn't keep that symmetry.", "The magnetic order is undecided, since the lowest states are too close to rank with confidence. The spins lie 7.7 Å or more apart and hardly couple, so they would be paramagnetic at all but the lowest temperatures."], "on_the_method": {"known_error": "We have no test on magnets or on bands as narrow as its electrons' and holes', whose masses depend strongly on the functional and the U, and whose real carriers often hop as small polarons."}}, "run_times": {"this_property": ["r²SCAN+U single point with band energies, 4 runs (18 atoms, 128 k-points, spin-polarised): from 59 s (bands at 55 k-points) to 2.8 min (bands at 320 k-points) on 16 vCPUs (Intel Xeon), summing to 7.8 min.", "BoltzTraP2, band interpolation and Boltzmann transport (18 atoms, 11 bands, 86 irreducible k-points): 5 s on 4 vCPUs (Intel Xeon).", "Together these used 2.1 vCPU-hours."]}}